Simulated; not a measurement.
{"formula": "Cd3O2S", "space_group": "Cc", "property": "point defect", "of": {"defect": "Cd on S's site"}, "method": {"name": "HSE06 supercell at one k-point, with the atoms held where r²SCAN left them after a search in PBEsol, and corrected for its size", "program": "VASP 6.6.1, with our DFT code for the band gap and the permittivities, and pydefect 0.10.1 for the correction"}, "notes": ["Charges from +2 to −4 were calculated, in a supercell of 48 atoms whose images lie 9.9 Å apart. There, at one mean-value k-point, away from Γ, VASP relaxed 19 defect structures with PBEsol, and then, with r²SCAN, the best at each charge that the defect held. A relaxation stops, often at its first step in the second functional, once it is predicted to gain under 4 meV more in the first or 8 meV in the second, and that gain is counted. One that runs out of steps may have up to 50 meV left. The size correction (after Kumagai and Oba) uses a static permittivity of 10.9 to 11.1 by axis, from our DFT code's perturbation theory with r²SCAN. That functional gives this crystal a direct gap of only 0.42 eV, so the permittivity is a rough one, from a coarse k-mesh that avoids the points of high symmetry.", "Only the nearest neighbours are listed, so longer bonds may be left out.", "A shallow level's depth isn't the hybrid's own, since the model takes its mass and permittivity from the study in r²SCAN.", "The remaining notes are on the crystal's structure and ground state.", "The gap of an oxide of Zn, Cd, In or tetravalent Sn in r²SCAN is often half the real one."], "caution": "Some of these results are doubtful; see the notes after them.", "values": {"host_band_gap_eV": 1.14, "stable_charges": [2, 1, 0], "transition_levels": [{"charges": "+2/+1", "above_valence_band_eV": 1.09, "below_conduction_band_eV": 0.05, "kind": "shallow donor"}, {"charges": "+1/0", "above_valence_band_eV": 1.13, "below_conduction_band_eV": 0.01, "kind": "shallow donor"}]}, "structure": {"cell": {"a": 6.493, "b": 11.371, "c": 6.449, "beta": 108.76}, "sites": [["Cd", "4a", 0, 0.0804, 0], ["Cd", "4a", 0.0561, 0.2263, 0.5059], ["Cd", "4a", 0.0568, 0.3956, 0.0427], ["O", "4a", 0.4116, 0.2587, 0.6427], ["O", "4a", 0.4101, 0.4185, 0.1387], ["S", "4a", 0.4112, 0.0903, 0.1324]], "relaxed_in": "r²SCAN", "starting_structure": "a calculated one from the Alexandria database"}, "ground_state": {"method": "r²SCAN", "program": "our DFT code", "energy_above_hull_meV_per_atom": 88, "magnetic_order": "none"}, "notes_on_the_results": {"notes": ["VASP then ran HSE06 on two of the defect's structures and on the perfect cell, with the atoms held. Those are the states that were stable in r²SCAN or might become so, and the hybrid hasn't tested any other charge. The valence-band top is the perfect cell's highest level, moved by r²SCAN's step from its k-point to the true top, and the gap of 1.1 eV is HSE06's by our DFT code.", "As the Fermi level rises through the gap, the defect's charge goes from +2 to +1, then 0. (+2/+1) is shallow: no deeper state of its electron was found, and a hydrogen-like model with a calculated band mass of 0.11 free-electron masses binds it by roughly 0.052 eV. (+1/0) is shallow: no deeper state of its electron was found, and a hydrogen-like model with a calculated band mass of 0.11 free-electron masses binds it by roughly 0.013 eV. No negative state was found to be stable in the gap.", "Counting from the valence-band top, the study from r²SCAN's energies, in the same gap, has (+2/+1) shallow, about 0.052 eV from the conduction-band bottom by a hydrogen-like model; (+1/0) shallow, about 0.013 eV from the conduction-band bottom by a hydrogen-like model.", "At a charge of +2, it has 2 O at 2.40 to 2.56 Å, 1 S at 2.67 Å and 2 Cd at 2.79 to 2.88 Å, where S had 4 Cd at 2.51 to 2.55 Å (of which 2 Cd are now 3.12 to 3.18 Å away), and lies 1.3 Å off the site.", "In HSE06 some of the charge is in a band at a charge of +1, so that state is left out.", "At a charge of +2 at least one starting structure didn't settle, or rearranged the whole cell, and is left out.", "These further numbers aren't settled. A state at a charge of +1 isn't counted, since some of the charge is in a band. If it is counted, then by HSE06's own states, at +2 and +1, (+2/+1) lies 0.53 eV inside the conduction band. The energy of so spread an electron depends on the cell. At its one k-point, the perfect crystal's lowest empty level lies 1.06 eV above the conduction-band bottom, and the electron gains up to 0.15 eV by exchange with itself."], "on_the_method": {"known_error": "This sort of defect wasn't checked systematically, but donors' levels deeper than 0.1 eV were 0.3 eV from measured ones on average, and anion vacancies' 0.5 eV."}}, "run_times": {"this_property": ["Our DFT code, r²SCAN single point (12 atoms, 36 k-points): 7 s on 4 vCPUs (AMD EPYC 9R45).", "Our DFT code, HSE06 single point (12 atoms, 80 k-points): 84 s on 16 vCPUs (Intel Xeon).", "Our DFT code, r²SCAN single point with band energies (12 atoms, 100 k-points, bands at 4 k-points): 21 s on 4 vCPUs (Intel Xeon 6975P-C).", "Our DFT code, r²SCAN DFPT permittivity and Born charges with their ground state (12 atoms, 36 k-points): 15 min on 4 vCPUs (Intel Xeon Platinum 8488C).", "Our DFT code, r²SCAN DFPT Γ-point phonons with their ground state (12 atoms, 36 k-points): 75 min on 4 vCPUs (Intel Xeon 6975P-C).", "pydefect, finite-size charge corrections, 22 runs: 2 to 3 s each on 4 vCPUs, summing to 52 s.", "Its runs, timed or not, include those on the perfect crystal, and the semilocal search for the defect's structures."]}}